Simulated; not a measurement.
{"formula": "Li2AcInO4", "space_group": "I-42m", "property": "spin–orbit splittings at the band edges", "method": {"name": "r²SCAN with spin–orbit coupling", "program": "dft", "known_error": "In our tests on 11 semiconductors with no atom heavier than tellurium, r²SCAN's split-off energies were typically 5% under the measured ones (in Carrier and Wei, arXiv:cond-mat/0403409), while its gaps are usually too narrow, and its spin splittings have had only one test against measurement (Sakano et al., arXiv:1205.3005)."}, "notes": ["The bands, and so the gap, were made self-consistent with spin–orbit coupling, with no atom moved.", "The remaining notes are on the crystal's structure and ground state.", "The gap in r²SCAN is typically 20 to 30% too narrow, by our tests.", "With spin–orbit coupling a gap in r²SCAN is usually too narrow, so it needn't be nearer the real one than the gap without."], "structure": {"cell": {"a": 5.499, "c": 6.969}, "sites": [["Li", "4d", 0, 0.5, 0.25], ["In", "2a", 0, 0, 0], ["Ac", "2b", 0, 0, 0.5], ["O", "8i", 0.2173, 0.2173, 0.1711]], "relaxed_in": "r²SCAN", "starting_structure": "a calculated one from the Alexandria database"}, "values": {"r²SCAN_gap_without_the_coupling_eV": 3.28, "r²SCAN_gap_with_the_coupling_eV": 3.09, "valence_top_at": "Γ", "conduction_bottom_at": "Γ", "valence_spin_splitting_meV": 0, "valence_spin_splitting_coefficient_α_eV_Å": "under 0.05", "conduction_spin_splitting_meV": 0, "conduction_spin_splitting_coefficient_α_eV_Å": "under 0.05"}, "ground_state": {"method": "r²SCAN", "program": "dft", "energy_above_hull_meV_per_atom": 57, "magnetic_order": "none"}, "notes_on_the_results": {"notes": ["Without the coupling, the valence edge at Γ has three levels within 195 meV. With it, the second pair of levels there lies 170 meV lower than the first, and the third 499 meV lower. The closest fit to one threefold level has a split-off energy of 380 meV. That doesn't count as a value, since the fit misses one of the levels by 34 meV.", "Without the coupling, the conduction edge isn't a threefold level that lies clear of the other bands, so it gets no split-off energy.", "Spins at the valence edge: the band's two branches lie within 1 meV of each other. Near Γ they have no splitting that is linear in k, or one with a coefficient under 0.05 eV Å. The fit gives about 0.009, which is too small to be resolved here.", "Spins at the conduction edge: the band's two branches lie within 1 meV of each other. Near Γ they have no splitting that is linear in k, or one with a coefficient under 0.05 eV Å. The fit gives about 0.009, which is too small to be resolved here."]}, "run_times": {"this_property": ["r²SCAN+SOC single point with band energies (8 atoms, 5×5×5 k-mesh, with a search for the band edges over many further k-points): 28 s on 16 vCPUs (Intel Xeon)."]}}